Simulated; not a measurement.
{"step": "acac* + CH3CH2OH* → Hacac* + CH3CH2O*", "abbreviations": {"Hacac": "acetylacetone (enol), C5H8O2", "acac": "acetylacetonate, C5H7O2"}, "face": "Ru(0001)", "about": "Part of a network of reactions for the thermal atomic layer deposition of Ru on itself. The slab was cut from the crystal at rev-vdW-DF2's lattice (a = 2.711, c = 4.276 Å), and is 6.4 Å thick, with its lowest 50% of atoms held. In rev-vdW-DF2's tests of this slab with Cl, CO and an adatom, a finer k-mesh than the energies' moved an energy of adsorption by up to 0.01 eV (0.5%), a wider cell (where the site was the same) by 0.01 eV (0.6%), and more held layers by 0.07 eV (3.3%), where the percentages are of those energies' mean size.", "method": "Plane-wave PAW DFT in our DFT code. rev-vdW-DF2 made the structures and vibrations, from starts that learned potentials proposed, and r²SCAN+rVV10, optB88-vdW and RPBE are single points on those structures. optB88-vdW is close kin to rev-vdW-DF2, so their agreement shows little, and RPBE has no dispersion, so it binds large fragments too weakly. A star marks what is adsorbed. Each fragment is alone in its cell on a clean face, where a film that grows is crowded and rough. Energies are electronic, with no zero-point energy unless they say so. The slab is Ru100, with its lowest 50 atoms held, in a cell of 1.59 nm² by 25 Å, with a dipole correction. Its k-mesh is 2×2 shifted for structures and 3×3 shifted for energies, which are extrapolated from a Gaussian smearing of 0.2 eV. Each energy had a search for lower electronic states. rev-vdW-DF2's also tested for a magnet, and the other methods have spin only where it found one. Wavenumbers are with the slab held still, so by the reduced mass the stretch of a bond to one of its atoms is too low, by up to about half where that atom is much the lighter. Reactants and products are each at their lowest found, and apart, from runs that aren't among those timed here. Atoms count as bonded within 1.22 times the sum of their covalent radii plus 0.1 Å, and hollows of different stacking aren't told apart.", "search": "The learned potential PET-MAD began 18 scans and 40 guesses with the bonds half made, and refined the lowest, which it also tried at 24 other places. Another learned potential climbed from 32 copies of the lowest tops. DFT tried 3 of the lowest paths, and a lower one may exist. Moves between sites and conformers are taken to be faster than the step. One calculator jumped between all these structures, which is the likely cause of any warning on its trajectory's energy.", "known_errors": ["Against 15 barriers of small molecules on Ru, Rh, Ir and NiAl, derived from measurements (three are those of functionals that match molecular beams, one of them RPBE), the mean absolute error was 0.41 eV (46% of the mean size) in rev-vdW-DF2, 0.50 (55%) in r²SCAN+rVV10, 0.35 (39%) in optB88-vdW and 0.16 (18%) in RPBE. On average rev-vdW-DF2 put the 7 from the gas 0.56 eV (77%) too low, the 5 splittings on the surface 0.29 eV (31%) too low and the 3 recombinations 0.28 eV (22%) too high. In rev-vdW-DF2, 29 differences between them of over 0.2 eV (0.87 on average) were 58% off, and 86% had the right sign. So rev-vdW-DF2 missed our pass mark (0.2 eV and 25%, with differences under 50% off and 85% right in sign). RPBE met it. Trends between faces are barely tested. No measured case had a halogen, a precursor or a large ligand, or was on Mo or a silicide.", "A random 162 steps were searched again on PET-MAD alone, about three times as hard and from another seed. In rev-vdW-DF2 its top was over 0.1 eV lower (about 14% of a typical barrier) in 24, and that much higher in 11. Only 10 of the lower ones were converged saddles that lead to the products, and those were at most 0.5 eV lower.", "As a test of the program alone, VASP made r²SCAN+rVV10 single points on the same structures for 1099 steps of smaller fragments without spin. Its barriers differed from our DFT code's by a mean 0.004 eV (0.6% of their mean size), and by at most 0.03."], "outcome": "The top is a saddle that was converged on DFT's forces, with a negative curvature along its mode. DFT relaxations from its two sides gave the structures before and after it. Those could stop at 0.05 eV/Å, so either may be a shelf and no true minimum.", "top_above_the_reactants_eV": {"rev-vdW-DF2": 0.08, "r²SCAN+rVV10": 0.15, "optB88-vdW": 0.11, "RPBE": 0.21, "range": "0.13 eV, 95% of their mean size (0.07 eV without RPBE)"}, "reaction_energy_eV": {"rev-vdW-DF2": -0.16, "r²SCAN+rVV10": -0.16, "optB88-vdW": -0.15, "RPBE": -0.06, "range": "0.10 eV, 75% of their mean size (0.01 eV without RPBE)", "signs": "agree"}, "rates": {"about": "By transition-state theory, at kT/h over the highest in free energy of the top and the two sides, with no tunnelling, diffusion or count of equivalent paths. Where two fragments meet, a constant is per site, and is to be multiplied by both coverages. The adsorbate's atoms vibrate harmonically on a rigid slab, with imaginary modes and those under 50 cm⁻¹ raised to that, which understates the entropy of what is loosely bound.", "°C": [200, 300, 400], "forward": {"rev-vdW-DF2_zero_point_change_to_the_top_eV": -0.13, "rev-vdW-DF2_prefactor_over_the_top_at_300_°C_per_s": "3.1e+12", "log10_rate_constant_per_s": {"rev-vdW-DF2": [13.0, 12.9, 12.9], "r²SCAN+rVV10": [12.2, 12.3, 12.3], "optB88-vdW": [12.7, 12.6, 12.6], "RPBE": [11.7, 11.8, 11.9], "range": [1.3, 1.1, 1.0], "range_without_RPBE": [0.8, 0.6, 0.6]}}, "backward": {"rev-vdW-DF2_zero_point_change_to_the_top_eV": -0.13, "rev-vdW-DF2_prefactor_over_the_top_at_300_°C_per_s": "8.3e+12", "log10_rate_constant_per_s": {"rev-vdW-DF2": [11.7, 11.9, 12.1], "r²SCAN+rVV10": [10.9, 11.3, 11.6], "optB88-vdW": [11.5, 11.8, 12.0], "RPBE": [11.5, 11.8, 12.0], "range": [0.8, 0.6, 0.5], "range_without_RPBE": [0.8, 0.6, 0.5]}}}, "in_rev-vdW-DF2": {"apart": {"acac*": "C to 1 Ru (×2); O to 2 Ru (×2); C to 2 Ru", "CH3CH2OH*": "O to 1 Ru", "CH3CH2O*": "O to 3 Ru", "Hacac*": "C to 1 Ru (×3); O to 1 Ru (×2)"}, "along_the_path": {"before": {"eV_against_the_top_on_the_structures_mesh": 0.0, "parting_O22–H23_Å": 1.07, "forming_O14–H23_Å": 1.42, "bonded": "C to 1 Ru (×3); O to 1 Ru (×2); O to 2 Ru"}, "top": {"eV_against_the_top_on_the_structures_mesh": 0.0, "parting_O22–H23_Å": 1.15, "forming_O14–H23_Å": 1.29, "bonded": "C to 1 Ru (×3); O to 1 Ru (×2); O to 2 Ru"}, "after": {"eV_against_the_top_on_the_structures_mesh": -0.11, "parting_O22–H23_Å": 1.59, "forming_O14–H23_Å": 1.02, "bonded": "C to 1 Ru (×2); O to 1 Ru (×2); C to 2 Ru; O to 2 Ru"}}, "at_the_top": {"bonds_to_the_slab_Å": {"C5–Ru(s)": [2.23], "O6–Ru(s)": [2.05], "C7–Ru(s)": [2.23], "C9–Ru(s)": [2.17], "O14–Ru(s)": [2.16], "O22–Ru(s)": [2.23, 2.36]}, "own_bonds_Å": {"C1–C5": 1.51, "C5–O6": 1.35, "C5–C7": 1.47, "C7–C9": 1.49, "C9–C10": 1.51, "C9–O14": 1.41, "C15–C19": 1.51, "C19–O22": 1.45, "O22–H23": 1.15}, "bader_charge_e": -1.1, "bader_charges_e": {"C1": 0.02, "C5": 0.53, "O6": -1.02, "C7": -0.2, "C9": 0.4, "C10": 0.03, "O14": -1.05, "C15": 0.02, "C19": 0.45, "O22": -1.08}, "work_function_eV": {"clean": 5.29, "with_it": 4.51}, "d_band_centre_of_the_bonded_atoms_when_clean_eV": -1.46, "largest_move_of_a_slab_atom_Å": 0.07, "wavenumbers_cm-1": "399i 44 52 91 97 118 141 152 159 178 205 221 243 249 272 285 303 321 362 427 440 480 509 538 606 625 739 778 827 882 911 947 984 998 1000 1009 1057 1076 1121 1144 1173 1197 1246 1251 1324 1342 1344 1348 1360 1410 1415 1420 1422 1427 1429 1446 1560 2608 2874 2898 2914 2936 2949 2976 2986 3005 3015 3018 3042", "structure_Å": "C1 0.00 0.00 3.08; H2 -1.07 -0.15 2.87; H3 0.52 -0.96 3.03; H4 0.09 0.41 4.10; C5 0.59 1.00 2.11; O6 -0.09 2.15 2.01; C7 2.03 1.05 1.84; H8 2.42 2.10 2.02; C9 3.08 0.01 2.06; C10 4.10 0.28 3.15; H11 4.43 1.33 3.12; H12 4.99 -0.36 3.04; H13 3.64 0.08 4.14; O14 2.61 -1.32 2.07; C15 4.34 -4.44 3.79; H16 4.04 -5.29 3.15; H17 4.94 -4.83 4.63; H18 3.44 -3.97 4.19; C19 5.17 -3.45 3.00; H20 5.50 -2.60 3.61; H21 6.07 -3.93 2.56; O22 4.39 -2.93 1.89; H23 3.57 -2.18 2.17; Ru(s) 0.97 0.42 -0.01; Ru(s) -0.32 2.77 0.07; Ru(s) 3.74 0.41 0.03; Ru(s) 2.33 -1.87 0.00; Ru(s) 3.77 -4.25 0.04; Ru(s) 5.13 -1.97 0.01"}}, "notes": ["Whatever has over nine atoms other than H is in a wider cell than the rest. Each energy is taken against its own cell's clean slab."], "run_times": ["a search for a fragment's poses with the learned potential PET-MAD (114 atoms): 731 s on 16 vCPUs (AMD EPYC).", "a search for a step's saddles with the learned potential PET-MAD (123 atoms): 1,947 s on 16 vCPUs (AMD EPYC).", "rev-vdW-DF2 search for a saddle and its ends in our DFT code, with the learned potential PET-MAD choosing the steps, 2 runs (123 atoms): 363 to 9,475 s each on 16 vCPUs (AMD EPYC).", "rev-vdW-DF2 relaxation of a slab in our DFT code (100 atoms): 82 s on 16 vCPUs (AMD EPYC).", "rev-vdW-DF2 single point on a slab in our DFT code, with a search for lower electronic states, 2 runs (100 atoms): 47 to 779 s each on 16 vCPUs (AMD EPYC).", "r²SCAN+rVV10 single point on a slab in our DFT code, with a search for lower electronic states, 2 runs (100 to 123 atoms): 266 to 542 s each on 16 vCPUs (AMD EPYC).", "optB88-vdW single point on a slab in our DFT code, with a search for lower electronic states, 2 runs (100 to 123 atoms): 78 to 192 s each on 16 vCPUs (AMD EPYC).", "RPBE single point on a slab in our DFT code, with a search for lower electronic states, 2 runs (100 to 123 atoms): 54 to 159 s each on 16 vCPUs (AMD EPYC).", "searches for saddles and their ends with a learned potential, and not DFT (123 atoms): 25 s on one shared H100.", "a run of our DFT code that needed more memory (123 atoms): 1,194 s on 16 vCPUs (AMD EPYC).", "rev-vdW-DF2 single point on a slab in our DFT code, with a search for lower electronic states (123 atoms): 610 s on 32 vCPUs (AMD EPYC).", "rev-vdW-DF2 force constants of an adsorbate by finite differences in our DFT code, 4 runs (123 atoms): 1,588 to 2,198 s each on 16 vCPUs (AMD EPYC)."]}